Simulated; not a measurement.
{"film": "amorphous In–Ga–Zn oxide (In:Ga:Zn = 10:1:1)", "defect": "an oxygen vacancy", "method": "Plane-wave PAW DFT in VASP 6.6.1, with the potentials In_d, Ga_d_GW, Zn, O and H, at 450 eV, in a periodic amorphous cell of about 72 metal atoms, made self-consistent at the one k-point (¼, ¼, ¼). Each run begins with a rough one in PBEsol, which in a charged cell gives a BRMIX warning, as it starts from neutral atoms. Every run is a single point at a structure that r²SCAN relaxed in our DFT code, in a cell that a learned potential had quenched. A defect's structure is a minimum from a search about one site. It needn't be the lowest there, nor its charge the stable one. The cell has one defect for about 100 O, and a uniform background cancels any charge. Its O are matched to the perfect film's by the least movement, which also names any vacant site, and a distance from the defect is from the nearest of that site and its H. The O K edge is the absorption of X-rays by one O's 1s electron, in the dipole approximation, as the mean of three polarisations. The cell is made self-consistent, without spin, with a whole 1s electron or half of one taken from that O and from the cell, in the meta-GGA r²SCAN or LAK. With that density held, the empty levels are found at four special k-points. A line's energy is its level, plus the cost in total energy of the whole hole in the same functional, plus one constant for each method, which puts crystalline ZnO's highest peak at 537.6 eV, the median of seven published spectra, which span 1.1 eV. Lines are Gaussians, 1 eV wide at half height, and there are no vibrations or excitations of a second electron. Everything is for 528 to 548 eV. The edge is where the cross-section first reaches 0.25 Mb, the mean energy is weighted by it, and a peak is a maximum that stands out by 3% of the highest. An initial-state shift is the depth of r²SCAN's 1s level with no hole, less the mean in the perfect cell. For that, the levels of the half of the atoms that lie furthest from the defect are aligned with the perfect cell's. The O is the hydroxyl's, or at a vacancy the one within 4 Å whose level the vacancy changes most, up or down. It's compared with the O at the same site of the perfect film. A film's spectrum would be the mean over all its O. The initial-state shifts aren't corrected for the charged defect's periodic images or background. In, Ga and Zn count as bonded to O within 2.65, 2.35 and 2.5 Å, and to H within 2.45, 2.2 and 2.25, and H to O within 1.3.", "film's_making": "The film is modelled by 7 cubic, periodic and stoichiometric cells of 177 atoms, with no surface and no hydrogen of their own. A learned potential cooled each from a melt, at 30 K/ps from 1,900 to 700 K, at no pressure. Most compositions were cooled more slowly, but those like this one then tend to crystallise. 1 more of this film's cells was dropped for beginning to crystallise. r²SCAN relaxed the cells to zero pressure, though a cube keeps a shear stress of about 1 GPa, and aged them: it put a vacancy (neutral, and +2) or a proton at each O, or a hydride beside each metal atom, relaxed, undid that and relaxed again, and kept any form that was over 0.04 eV lower with no O–O or metal–metal bond. A wider search can still find lower ones. A sputtered or ALD film isn't made so, and its structure may differ.", "known_errors": "At three sites in r²SCAN with a whole hole, a 3×3×3 mesh in place of the four k-points changed the cross-section by 1% on average, and moved the edge and peaks by at most 0.1 eV, though a faint peak can come or go. No larger cell was tried, and no second code has repeated a spectrum.", "lab_check": "Six measured peaks of crystalline β-Ga₂O₃, In₂O₃ and Mg(OH)₂ were compared with our nearest ones. On the scale that we had fixed beforehand, from the highest peaks of ZnO and MgO, r²SCAN's with a whole hole were 1.0 eV off on average, or 30% of the peaks' spacing, which misses our bar of 15%. That matched different peaks of MgO, so after seeing the spectra we set the scale here on ZnO alone. On it the miss is 0.5 eV (15%) with a whole hole in either functional, which is no fresh test. Half a hole does as well on the oxides, but gives no separate first peak in the hydroxide. The heights weren't checked, and we found no measured spectrum of a film like these or of a defect.", "series": "O K edges: oxygen vacancies in amorphous In–Ga–Zn oxide (In:Ga:Zn = 10:1:1)", "cell": {"name": "cell 6, site 79", "atoms_with_no_defect": "In60 Ga6 Zn6 O105", "side_Å": 13.31, "film's_density_g/cm³": 6.57}, "charge": "+2", "metals_about_the_vacant_site_in_the_perfect_film": "In2Ga", "atoms_within_4_Å_of_the_defect_or_described_below,_by_their_numbers_in_this_cell,_xyz_in_Å": "the vacant site: 0.00 0.00 0.00; O 82: -1.68 0.10 0.52; Ga 63: 1.52 1.03 1.11; O 126: 0.48 0.15 2.32; In 51: -1.77 0.22 -1.58; In 39: -0.93 -1.39 1.79; O 168: 2.19 1.41 -0.53; O 165: -0.01 1.41 -2.43; O 150: -0.83 -2.75 0.04; O 162: -0.58 -1.40 -2.47; Zn 71: 0.52 -2.53 -1.35; O 89: 2.08 -1.41 -1.73; O 136: 2.96 -0.35 1.19; In 20: 1.11 2.94 -1.43; In 37: 1.03 -0.32 -3.31; In 1: -2.75 1.80 1.22; O 155: -0.53 3.55 -0.29; O 87: -2.95 1.92 -0.96; O 137: 1.50 2.74 1.97; In 15: 3.68 -0.30 -1.03; O 149: 0.54 -2.85 2.57; O 152: -3.15 -1.54 -1.74", "about_this_form": ["A wider search in r²SCAN has since found a lower form at this site and charge.", "The perfect film here is a lower form of the cell, to which the search for this defect led."], "O": "atom 87", "is": "the most changed O within 4 Å", "neighbours_(and_how_many_O_each_metal_has)": "In at 2.16 Å (6 O), In at 2.16 Å (6 O), In at 2.18 Å (6 O), In at 2.19 Å (5 O)", "from_the_defect_Å": 3.65, "in_the_perfect_film": "In at 2.14 Å (5 O), In at 2.15 Å (5 O), In at 2.17 Å (7 O), In at 2.18 Å (6 O)", "moved_from_there_Å": 0.27, "initial-state_shift_in_r²SCAN_eV": -0.22, "of_which_the_change_from_the_perfect_film_eV": -0.56, "absorption_in_the_perfect_film": {"cross-section_in_Mb_at_every_0.5_eV_from_528_eV": {"r²SCAN, whole hole": "0.00 0.00 0.00 0.00 0.00 0.01 0.04 0.12 0.27 0.55 0.95 1.31 1.28 0.80 0.56 0.58 0.57 0.57 0.65 0.72 0.70 0.65 0.60 0.59 0.59 0.56 0.49 0.45 0.42 0.38 0.35 0.34 0.33 0.32 0.31 0.32 0.33 0.33 0.34 0.37 0.41", "r²SCAN, half a hole": "0.00 0.00 0.00 0.00 0.01 0.04 0.09 0.17 0.32 0.57 0.94 1.34 1.25 0.86 0.74 0.71 0.68 0.75 0.85 0.85 0.80 0.76 0.74 0.74 0.76 0.71 0.64 0.57 0.50 0.45 0.43 0.41 0.39 0.37 0.37 0.37 0.36 0.36 0.40 0.43 0.44", "LAK, whole hole": "0.00 0.00 0.00 0.00 0.00 0.01 0.05 0.13 0.28 0.55 0.92 1.27 1.23 0.79 0.58 0.59 0.56 0.54 0.62 0.67 0.66 0.62 0.57 0.55 0.55 0.54 0.48 0.44 0.41 0.37 0.35 0.33 0.33 0.32 0.31 0.32 0.32 0.32 0.33 0.37 0.41"}, "peaks_in_eV_(and_Mb)": {"r²SCAN, whole hole": "533.7 (1.37), 537.6 (0.72)", "r²SCAN, half a hole": "533.7 (1.38), 537.2 (0.86)", "LAK, whole hole": "533.7 (1.33), 537.6 (0.67)"}, "edge_eV": {"r²SCAN, whole hole": 531.94, "r²SCAN, half a hole": 531.8, "LAK, whole hole": 531.92}, "mean_energy_eV": {"r²SCAN, whole hole": 538.38, "r²SCAN, half a hole": 538.49, "LAK, whole hole": 538.36}}, "absorption_with_the_defect": {"cross-section_in_Mb_at_every_0.5_eV_from_528_eV": {"r²SCAN, whole hole": "0.00 0.00 0.00 0.00 0.01 0.04 0.09 0.18 0.34 0.57 0.84 1.07 0.92 0.61 0.55 0.57 0.59 0.76 0.93 0.91 0.84 0.76 0.72 0.67 0.59 0.49 0.44 0.42 0.38 0.33 0.30 0.30 0.32 0.30 0.28 0.28 0.29 0.31 0.33 0.36 0.38", "r²SCAN, half a hole": "0.00 0.00 0.00 0.01 0.04 0.08 0.14 0.24 0.39 0.60 0.88 1.04 0.85 0.68 0.62 0.57 0.69 0.93 1.03 1.00 0.97 0.98 0.98 0.90 0.77 0.66 0.60 0.55 0.47 0.40 0.37 0.39 0.37 0.34 0.32 0.32 0.34 0.36 0.36 0.38 0.41", "LAK, whole hole": "0.00 0.00 0.00 0.00 0.01 0.04 0.10 0.19 0.34 0.55 0.81 1.02 0.89 0.63 0.58 0.59 0.59 0.75 0.89 0.87 0.80 0.71 0.66 0.62 0.55 0.48 0.43 0.41 0.38 0.33 0.30 0.30 0.32 0.30 0.28 0.28 0.29 0.31 0.33 0.35 0.37"}, "peaks_in_eV_(and_Mb)": {"r²SCAN, whole hole": "533.6 (1.07), 537.1 (0.94)", "r²SCAN, half a hole": "533.4 (1.04), 537.0 (1.03)", "LAK, whole hole": "533.6 (1.03), 537.1 (0.90)"}, "edge_eV": {"r²SCAN, whole hole": 531.74, "r²SCAN, half a hole": 531.55, "LAK, whole hole": 531.74}, "mean_energy_eV": {"r²SCAN, whole hole": 538.32, "r²SCAN, half a hole": 538.46, "LAK, whole hole": 538.33}}, "change_from_the_perfect_film_eV": {"edge": {"r²SCAN, whole hole": -0.2, "r²SCAN, half a hole": -0.25, "LAK, whole hole": -0.18}, "mean energy": {"r²SCAN, whole hole": -0.06, "r²SCAN, half a hole": -0.03, "LAK, whole hole": -0.03}}, "run_times": ["r²SCAN ground state, with core levels and field gradients, in VASP, 2 runs (176 to 177 atoms): 460 to 877 s each on 16 vCPUs (AMD EPYC).", "r²SCAN single point with a core hole, and its absorption at that density, in VASP, 2 runs (176 to 177 atoms): 1,554 to 2,310 s each on 16 vCPUs (AMD EPYC, Intel Xeon).", "r²SCAN single point with half a core hole, and its absorption at that density, in VASP, 2 runs (176 to 177 atoms): 1,617 to 2,778 s each on 16 vCPUs (AMD EPYC).", "LAK single point with a core hole, and its absorption at that density, in VASP, 2 runs (176 to 177 atoms): 1,637 to 3,114 s each on 16 vCPUs (AMD EPYC).", "LAK ground state, with core levels and field gradients, in VASP, 2 runs (176 to 177 atoms): 613 to 1,097 s each on 16 vCPUs (AMD EPYC, Intel Xeon)."]}